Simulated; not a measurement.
{"formula": "Fr2RbYbCl6", "space_group": "Fm-3m", "property": "magnetic ground state among collinear orders", "method": {"name": "r²SCAN+rVV10", "program": "dft", "known_error": "On compounds of Ce, Yb and the actinides in our tests, it told rightly whether a magnet has a net moment or is an antiferromagnet in 29 of 41, and gave moments to 30 of 43 that have no magnetic order."}, "notes": ["The moments are spins alone, and a site's is that within a sphere whose radius is about 0.4 of its atom's shortest bond.", "The values with spin–orbit coupling rest on a further run, with no atom moved and the spins started along c. All the others leave it out.", "Nearly all the compounds of Fr from which the hull is built are copies of like elements' compounds, so a missing competing phase is likelier than usual.", "r²SCAN binds trivalent Yb too weakly, by about 0.6 eV for each Yb atom beyond its usual error, and divalent YbCl₂ by 0.4, in our tests against measurement. It also puts Yb's filled 4f levels too high, which narrows the gap of a compound of divalent Yb or closes it.", "Beside the open 4f shell of trivalent Ce, Eu or Yb, the gap in r²SCAN+rVV10 usually opens at the 4f levels, and was 4 to 8 times too narrow in our tests on five oxides.", "With spin–orbit coupling a gap in r²SCAN+rVV10 is usually too narrow, so it needn't be nearer the real one than the gap without."], "caution": "Some of these results are doubtful; see the notes after them.", "values": {"magnetic_order": "ferromagnetic", "kind_of_order_is_decided_in_this_method": false, "net_moment_μB_per_formula_unit": 1.0, "magnetisation_T": 0.033, "site_moments_μB": {"Yb": 0.9}, "with_spin_orbit": {"sizes_of_spin_moments_μB": {"Yb": 0.82}, "net_spin_moment_μB_per_formula_unit": 0.91}, "without_it_on_the_same_k_points": {"sizes_of_spin_moments_μB": {"Yb": 0.9}, "net_spin_moment_μB_per_formula_unit": 1.0}, "list_of_orders_from_another_structure_or_filling": [{"order": "spins opposed in all of the Yb–Yb pairs at 7.90 Å", "energy_meV_per_magnetic_atom": -0.1}, {"order": "spins opposed in 1/3 of the Yb–Yb pairs at 7.90 Å", "energy_meV_per_magnetic_atom": 0.0}, {"order": "parallel spins", "energy_meV_per_magnetic_atom": 0}]}, "structure": {"cell": {"a": 11.258}, "sites": [["Fr", "8c", 0.25, 0.25, 0.25], ["Rb", "4a", 0, 0, 0], ["Yb", "4b", 0.5, 0.5, 0.5], ["Cl", "24e", 0.2706, 0, 0]], "relaxed_in": "r²SCAN+rVV10", "starting_structure": "a guess, made by putting other elements into another crystal's structure, with its cell estimated from like compounds, by learned potentials and a fit to DFT's volumes"}, "ground_state": {"method": "r²SCAN+rVV10", "program": "dft", "energy_above_hull_meV_per_atom": 17}, "notes_on_the_results": {"notes": ["By their coarse meshes of k-points, the list's energies can be several meV off.", "The runs in the list of orders had another structure, spin state or filling of the orbitals than the ground state, so their energies don't measure the coupling of its spins.", "The magnetic order is undecided, since the lowest states are too close to rank with confidence. One of them has opposed spins and no net moment, and the values are for another. The spins lie 7.9 Å or more apart and hardly couple, so they would be paramagnetic at all but the lowest temperatures.", "No state is clearly lower than this one, of those found from 12 collinear starts. The list's distances and energies, per Yb, are from rougher runs with fewer k-points, on one structure close to the final one. With the two compared states relaxed and with the full k-points, the best other state lies 0.1 meV per Yb lower. That is so slight that parallel spins are shown by convention. In the rougher runs, an opposed order at −0.1 meV per Yb has a gap in r²SCAN+rVV10 that is 0.09 eV wider than parallel spins'.", "Parallel spins gain 407 meV per Yb on leaving the crystal's symmetry, under which the electrons share a degenerate level's orbitals equally. That comes from filling some of those orbitals rather than others, together with the distortion, and mostly from the filling if the atoms hardly move.", "Spin–orbit coupling, which the search of orders leaves out, splits an f shell's levels by itself, so the real crystal may gain nothing by distorting.", "A distortion to a lower symmetry strains the crystal by up to 1.5%, which is averaged out in the structure that is given."]}}